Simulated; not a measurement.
{"formula": "NaClF2", "space_group": "R-3m", "property": "relaxed structure and formation energy", "method": {"name": "r²SCAN", "program": "dft", "known_error": "On oxides and halides in our tests, it missed measured formation enthalpies by 0.07 eV per atom and volumes by 1% on average. Its competing phases and elements may have used any of our builds. Put on one zero, their energies agreed within 0.13 meV per atom in nine of ten, but about one magnetic run in fifty ended in another state."}, "notes": ["A learned potential took the relaxation's first steps, and DFT finished it. No distortion of lower symmetry was looked for, except any that an order of spins or orbitals brings, so the crystal may be unstable against one.", "The hull is built from a list of measured and predicted phases of these elements, in the same method. Most of those were relaxed by a learned potential and then loosely by DFT, which in a few left the potential's cell as it was.", "The formation energy is relative to bcc Na, Cl₂ molecules and F₂ molecules.", "Our list of phases has no other structure of this formula, so none was compared.", "The gap of a halide in r²SCAN is typically 25 to 35% too narrow, by our tests."], "structure": {"cell": {"a": 3.684, "c": 17.119}, "sites": [["Na", "3a", 0, 0, 0], ["Cl", "3b", 0, 0, 0.5], ["F", "6c", 0, 0, 0.3899]], "relaxed_in": "r²SCAN", "before_relaxation": {"source": "a calculated one from the Open Quantum Materials Database", "space_group": "R-3m", "cell": {"a": 3.557, "c": 17.06}, "sites": [["Na", "3a", 0, 0, 0], ["Cl", "3b", 0, 0, 0.5], ["F", "6c", 0, 0, 0.3898]]}}, "values": {"formation_energy_eV_per_atom": -1.735, "energy_above_hull_meV_per_atom": 9, "cohesive_energy_eV_per_atom": 2.77, "band_gap_eV": 2.79, "gap_is_direct": false, "least_direct_gap_eV": 2.88, "density_g_per_cm3": 2.39, "volume_Å3_per_atom": 16.77, "magnetic_order": "none", "dimensions_of_bonding": 3, "is_polar": false, "nearest_neighbours_Å": {"Cl–F": 1.88, "Na–F": 2.34}, "neighbours": {"Na": "6 F at 2.34 Å", "Cl": "2 F at 1.88 Å (180° apart)", "F": "1 Cl at 1.88 Å and 3 Na at 2.34 Å"}, "shortest_distances_of_other_pairs_Å": {"Na–Na": 3.68}, "lowest_mixture_of_other_formulas": [{"formula": "NaClF4", "space_group": "I4/mcm", "share_of_atoms": 0.5, "formation_energy_eV_per_atom": -1.485, "structure_is_by_analogy": true}, {"formula": "NaF", "space_group": "Fm-3m", "share_of_atoms": 0.333, "formation_energy_eV_per_atom": -2.951, "structure_is_from": "the Materials Project"}, {"formula": "Cl2", "space_group": "Cmce", "share_of_atoms": 0.167, "formation_energy_eV_per_atom": -0.108, "structure_is_from": "the Materials Project"}], "energy_above_that_mixture_meV_per_atom": 9}, "notes_on_the_results": {"notes": ["Through its 6 F, Na shares edges with 6 Na. That count leaves out Cl.", "The relaxed crystal is itself among the listed phases, one from OQMD.", "No moments survive from a start with parallel spins.", "The band gap is indirect, from Γ to the zone-boundary point k = (0, 0, 1.5). The least direct gap lies at the zone-boundary point k = (0, 0, 1.5). Here k is in the reciprocal axes of the conventional cell."]}, "run_times": {"relaxation_and_ground_state": ["The learned potential PET-MAD, first guess at the structure, which DFT may not use (4 atoms): 10 s on 4 vCPUs (AMD EPYC).", "r²SCAN single point, 2 runs (4 atoms): 6 s (196 k-points, spin-polarised) and 8 s (675 k-points) on 4 vCPUs (Intel Xeon).", "r²SCAN relaxation (4 atoms, 196 k-points, 6 steps): 5 s on 4 vCPUs (Intel Xeon).", "r²SCAN single point with band energies, 2 runs (4 atoms, 196 k-points): 3 s (bands at 6 k-points) and 6 s (bands at 99 k-points) on 4 vCPUs.", "Together these used 2.5 vCPU-minutes."]}}